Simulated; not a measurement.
{"material": "amorphous B₀.₆Hf₀.₄O₁.₀₃N₀.₄₄ on 4H-SiC", "family": "amorphous insulators on GaN and silicon carbide", "design": {"channel": "4H-SiC", "host": "B", "guest": "Hf", "share": 0.4, "nitrogen": 0.3}, "what": "band alignment of amorphous B₀.₆Hf₀.₄O₁.₀₃N₀.₄₄ on 4H-SiC(0001)", "method": "The line-up is the mean of 10 stacks in r²SCAN, and the insulator's edges are the median of 6 vibrating cells in dielectric-dependent PBE0. All were quenched with the learned potential PET-MAD. The channel's edges are HSE06's, with spin–orbit coupling. The code is our DFT code, but for the channel's lattice and spin–orbit shift and the permittivity, which are VASP's. The interfaces are abrupt, with no interlayer. A stack has a gap if r²SCAN gives it over 0.3 eV at its one k-point. The others are averaged in, and the barriers are unsound if they are the majority. The optical permittivity is from r²SCAN in VASP.", "check_against_measurements": {"summary": "Barriers for holes were compared with 18 photoemission values from three groups, mostly of simple oxides on GaN. A change of insulator within one group's values was 0.63 eV off, against 1.03 eV for predicting no change, but among the metal oxides alone it was hardly better than predicting no change. Barriers for electrons failed the same check (1.6 eV off, no better than no change), and oxynitrides, the interface's own dipole and the other properties are unchecked.", "properties": {"barrier for holes": {"bar": "missed, with an error in a change of 0.63 eV, where 0.5 was allowed and predicting no change gives 1.03", "least_change_taken_as_resolved": "0.65 eV"}}, "failed": {"barrier for electrons": "an error in a change of 1.63 eV, against a bar of 0.50 and 1.60 for predicting no change"}}, "known_limit": "Against 12 measured cases on GaN and SiC, ten of this method's conduction edges were within about 0.8 eV, as often high as low. MgO's was about 3 eV too low, and that of an oxide of Al and Ti 1.5 eV too high. So a change in the barrier for electrons between insulators was no better than predicting none.", "caveats": ["By our own rule, a cell is partly crystallised if its cations' strongest Bragg peak is over half a perfect crystal's. Glassy ones have 0.15 to 0.4 of it, and some lie between.", "The hybrid's gaps of these glasses can miss those of real films by about 2 eV either way. Silica's is 9.9 eV against a measured 8.9 (Afanas'ev and Stesmans, 2000), and MgO's barriers on GaN are 2.3 eV for holes and 0.1 for electrons, against a measured 1.2 and 2.8 (Supardan and colleagues, 2019)."], "percent_of_stacks_with_a_gap": 100.0, "channel_gap_ev": 3.137, "values": {"electron_barrier_ev": 1.254, "hole_barrier_ev": 1.293, "insulator_gap_ev": 5.684, "density_g_cm3": 5.275, "optical_permittivity": 3.51}, "standard_errors_of_sampling": {"electron_barrier_ev": 0.117, "hole_barrier_ev": 0.141, "insulator_gap_ev": 0.118, "density_g_cm3": 0.084, "optical_permittivity": 0.043}, "partly_crystallised_but_counted_with_the_rest": {"stacks": "0 of 10", "cells_of_the_glass": "0 of 6"}, "definitions": "The barrier for holes is the channel's valence edge less the insulator's, and that for electrons is the insulator's conduction edge less the channel's. By our own rule, the glass's valence edge passes over one filled level for every 20 anions, which in oxides usually puts it 0.2 to 0.7 eV under the highest, and with nitrogen can put it further. Its conduction edge passes over up to as many empty levels that are spread over fewer than ten atoms.", "run_times": ["r²SCAN and HSE06 on the channel's crystal in our DFT code (8 atoms): 8 s on 16 vCPUs (Intel Xeon).", "melt, quench and vibrations of the glass with PET-MAD, 6 runs (124 atoms): 1,481 to 2,968 s each on 4 vCPUs (AMD EPYC, Intel Xeon).", "r²SCAN relaxation of the glass in our DFT code, 6 runs (124 atoms): 357 to 1,011 s each on 16 vCPUs (Intel Xeon).", "levels of the glass in our DFT code, once with HSE06 and twice with dielectric-dependent PBE0, 6 runs (124 atoms): 617 to 1,499 s each on 16 vCPUs (Intel Xeon).", "melt and quench of the insulator on the channel with PET-MAD, 10 runs (290 atoms): 651 to 3,764 s each on 16 vCPUs (AMD EPYC, Intel Xeon).", "r²SCAN relaxation of the stack in our DFT code, 10 runs (386 atoms): 271 to 754 s each on 16 vCPUs (Intel Xeon)."]}